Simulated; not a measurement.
{"formula": "Rb2Hg7", "space_group": "P-3m1", "property": "orbital make-up of the electronic states", "method": {"name": "r²SCAN, with Löwdin's projections of the states", "program": "our DFT code", "known_error": "In our tests on 61 crystals, our DFT code and VASP agreed within 0.05 eV on a centre and 1 point on a share nine times in ten, but another choice of orbitals often changes a share by 10 to 60% of itself, and typically moves a centre by 0.1 eV, or by 0.3 for an early metal's d and 0.7 for a metal's p."}, "notes": ["Our DFT code projects the states on free atoms' orbitals, made orthogonal by Löwdin's method, and our own script averages over energy, so counts and shares are approximate.", "A shell's centre is the mean energy of the middle 80% of its filled states, over all its element's atoms, and its marks are the means around their 10% and 90% points. Its count includes its share of the bonds, so a formally empty shell has one too.", "Energies are from the Fermi level, and states are counted down to −17 eV. A shell may have gaps between its marks, so its centre is a mean and needn't be a level. Weight in a distant band can pull a mark far out, and the centre too.", "Densities of states are of both spins, and are converged to about 5%, except beside narrow peaks and in dips. Those at the Fermi level are averaged over about 0.1 eV, so beside a steep edge they take in its tail.", "The empty d shell of Rb isn't projected on, though those of Ca, Sr and Ba are. So the other atoms' figures take in part of that weight, and can read up to about a fifth higher than they would beside one of those three.", "These states are calculated without spin–orbit coupling, which would split Hg 5d and Rb 4p."], "caution": "Some of these results are doubtful; see the notes after them.", "values": {"filled_shells": {"Rb 4p": {"electrons_per_atom": 6.0, "centre_eV": -12.66, "lower_mark_eV": -12.7, "upper_mark_eV": -12.6}, "Hg 5d": {"electrons_per_atom": 10.0, "centre_eV": -7.41, "lower_mark_eV": -8.0, "upper_mark_eV": -6.8}}, "states_at_the_fermi_level_per_eV_per_atom": 0.32, "mean_states_per_eV_per_atom_in_ranges_from_the_fermi_level": {"−1.5 to 0 eV": 0.22, "−0.3 to 0 eV": 0.31, "0 to 0.3 eV": 0.32, "0 to 1.5 eV": 0.49}, "shares_at_the_fermi_level_percent": {"Hg 5d": 1, "the rest": 99}, "states_at_the_fermi_level_per_eV_per_atom_of_its_element": {"Hg 5d": 0.003}}, "structure": {"cell": {"a": 7.043, "c": 6.574}, "sites": [["Rb", "2d", "1/3", "2/3", 0.155], ["Hg", "1a", 0, 0, 0], ["Hg", "6i", 0.1801, 0.8199, 0.6643]], "relaxed_in": "r²SCAN", "starting_structure": "a calculated one from the Materials Project"}, "ground_state": {"method": "r²SCAN", "program": "our DFT code", "energy_above_hull_meV_per_atom": 0, "magnetic_order": "none"}, "notes_on_the_results": {"notes": ["Within 1.5 eV of the Fermi level the density of states, per eV and atom and averaged over about 0.1 eV, is highest (0.62) at +0.60 eV. Within 1.5 eV of the Fermi level it is lowest (0.12) at −1.40 eV.", "The rest of the states lies in shells that aren't named, such as most elements' outer s, or in no orbital, as between the atoms. At the Fermi level it is so large that the named shells are a poor description. Most metals' empty p shells aren't projected on, so their neighbours' counts and shares take in part of that weight."]}, "run_times": {"this_property": ["Our DFT code, r²SCAN single point with density of states (9 atoms, 6×6×6 k-mesh, 1,210-point k-mesh for the density of states): 19 s on 16 vCPUs (AMD EPYC)."]}}